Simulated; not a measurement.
{"material": "amorphous SiO₂/largely crystalline HfO₂ with an oxide layer of Dy, at 3.6×10¹⁴ cations/cm²", "family": "thinner and thicker dipole layers between amorphous silica and largely crystalline hafnia", "design": {"dopant": "Dy", "codopant": null, "share": 50, "cations": 4}, "added_cations_1e14_per_cm2": {"Dy": 3.63}, "method": "Learned potentials made this structure. NEP89 quenched the two films, and PET-MAD relaxed them, and then, with every mass set to 25 u, melted the middle of the stack at 5000 K, held it at 3200 K for 4.5 ps, cooled it to 1400 K in 9 ps and then to 100 K, and relaxed it. r²SCAN in our DFT code at 500 eV (PAW, Γ point, dipole correction) then relaxed it for up to 12 steps, towards 0.12 eV/Å. Atoms tagged 0 stayed where the potentials put them, and those tagged 2 moved as one body. The undoped stacks' and crystalline oxides' values were calculated beforehand in our DFT code, with the same PAW files. A threshold shift is the vacuum step of a blank, which is the same stack with a layer of HfO₂, less this stack's. The learned potential is poor for open 4f shells, so it melted Y in place of Dy, and only the DFT relaxation tells the two apart. There Dy is trivalent, with its 4f electrons held in the core, so their levels are left out of the gap. The blank's layer has as many cations as this one. What HSE06 adds to the blank is taken from a blank with eight. No cell was tested for whether bonds still join the silica to the hafnia.", "check_against_measurements": "At this dose the method failed its check. With La, Al and Y, mean shifts from the blank were 0.165 V off, where predicting no shift gives 0.166, though the three came out in the measured order. From the stack with no layer, which wasn't the check's zero, they were 0.05 V off. The measured values were interpolated or scaled from other doses, and the other elements and quantities are unchecked at this one. Measured with Dy alone, in other stacks: about −0.25 V from a 1 nm cap, of which an unknown share reached the interface (Van Elshocht et al., Journal of Vacuum Science and Technology B 27, 209, 2009).", "limits": "There is no silicon channel, gate metal or fixed charge, and the layer was put at the interface by hand. The potentials have no explicit long-range electrostatics. PET-MAD's energies favour large dipoles more than r²SCAN's do, so it probably exaggerates differences between layers. The slab's free faces can set its gap. The melt's height is fixed by an assumed volume for each oxide, which the added thickness mostly repeats.", "note": "This is one small glass. Its step scatters from glass to glass by 0.6 to 1.2 V, depending on the layer, so only the mean of many is a prediction. A state's shares are as our DFT code divides it among the atoms, and another division would give other shares.", "caution": "Some of these results are doubtful; see the notes after them.", "zero_of_the_shifts": "The blank only adds HfO₂ to HfO₂, which should shift nothing, yet its vacuum step lies 0.21 ± 0.05 V from that of the stack with no layer, for an unknown cause. So the zero of these shifts is unsure by about that much, and those from the blank were mostly more negative than the measured ones. This layer's mean shift is negative from the blank and positive from the stack with no layer, so the calculation doesn't show which way it moves a threshold.", "threshold_shift_of_all_cells_V": {"mean": -0.096, "standard_error": 0.072, "cells": 127, "mean_from_the_stack_with_no_layer": 0.116}, "r2SCAN": {"vacuum_step_hafnia_less_silica_eV": -2.155, "slab_gap_eV": 3.532, "highest_filled_state_shares": {"O": 0.95, "Si": 0.04, "Hf": 0.0, "Dy": 0.01}, "lowest_empty_state_shares": {"O": 0.39, "Si": 0.0, "Hf": 0.61, "Dy": 0.0}, "threshold_shift_V": 0.54, "largest_force_left_eV_per_angstrom": 0.082, "dopants": {"Dy": {"effective_coordination_number": 5.0, "oxygen_bond_angstrom": 2.237, "share_of_its_oxygens_on_Si": 0.52, "share_of_its_oxygens_on_Hf": 0.67}}, "Si_O_Si_bridges": 41, "oxygens_on_one_Si": 14, "O_O_bonds": 0}, "structure_from_the_learned_potentials": {"cell_angstrom": [10.5, 10.5, 28.0], "elements": "O O Si O O O O Si O O O Si O O O Si O Si Si O O O O O O O Si O Si Si O O O Si O O Si O Si O Si O O O O Si O O Si O Si O O O O Si O O Si O O Si Si O O Si Si O Si Si O O O O Hf O O O O O O O O O Hf Hf O Hf Hf O O Hf O Hf O O O Hf O Hf Hf O O O O O O Hf Hf O O O Hf Hf O O Hf O Hf O O Hf O O O Hf O O O O Hf Hf O Hf O O O Hf O O O O Hf Hf O O Dy O O O O Dy Dy Dy", "tags": "1000100110000110010010110010011010101111100110011111001110000100111100112212111222122212111221121121212122212211121212112222122111122211211121211111111111", "positions_angstrom": [[4.186, 8.568, 10.471], [10.329, 9.98, 5.62], [3.38, 1.358, 6.323], [6.757, 5.049, 8.517], [0.368, 9.371, 10.317], [6.169, 8.656, 5.82], [4.841, 9.188, 8.002], [2.893, 6.029, 13.42], [2.806, 2.978, 15.452], [3.032, 5.545, 5.395], [8.821, 7.913, 5.696], [7.364, 7.682, 6.363], [7.902, 3.769, 6.548], [8.78, 7.825, 10.51], [0.316, 2.355, 10.799], [0.332, 0.782, 6.438], [10.494, 8.426, 7.728], [4.022, 2.088, 9.431], [10.331, 9.633, 8.817], [9.469, 2.91, 8.544], [5.819, 1.566, 12.795], [4.723, 3.605, 9.144], [5.113, 5.948, 10.315], [4.949, 0.695, 9.806], [10.488, 4.592, 6.84], [1.016, 7.548, 5.429], [10.203, 3.513, 9.914], [3.54, 8.05, 6.057], [9.413, 3.357, 6.983], [4.557, 7.162, 11.232], [3.197, 6.758, 12.009], [0.295, 0.471, 8.042], [9.355, 4.393, 11.045], [10.304, 8.426, 6.098], [5.747, 7.408, 12.334], [1.853, 0.997, 6.002], [9.806, 8.805, 11.45], [6.547, 9.151, 10.113], [2.318, 0.329, 14.771], [3.83, 0.61, 14.156], [9.052, 4.185, 12.647], [9.912, 2.078, 6.116], [6.963, 6.157, 6.06], [6.529, 3.631, 10.863], [0.812, 4.603, 9.309], [3.625, 4.202, 6.161], [1.872, 6.428, 7.56], [4.2, 6.151, 14.433], [7.877, 8.576, 9.346], [3.108, 2.265, 10.714], [5.806, 4.583, 9.749], [7.976, 2.946, 12.874], [3.558, 1.579, 7.93], [3.666, 2.724, 5.471], [10.281, 3.795, 13.636], [5.054, 9.608, 9.541], [6.31, 10.318, 14.635], [4.324, 0.111, 5.856], [2.386, 6.914, 6.076], [5.187, 4.408, 6.528], [7.48, 7.823, 7.963], [0.814, 8.095, 14.125], [4.714, 9.126, 6.401], [2.556, 3.998, 7.384], [0.252, 8.162, 12.603], [6.448, 3.044, 12.374], [5.37, 1.088, 14.351], [1.251, 1.151, 13.945], [6.7, 4.818, 6.905], [1.29, 4.928, 7.796], [8.208, 5.503, 13.16], [8.722, 9.88, 8.944], [6.433, 5.779, 22.541], [1.182, 8.533, 20.78], [2.471, 3.217, 17.351], [1.174, 5.806, 20.589], [2.039, 9.161, 14.547], [8.31, 2.207, 16.945], [7.842, 7.529, 17.414], [4.686, 8.535, 20.769], [4.685, 0.56, 20.584], [6.433, 0.529, 22.536], [1.618, 6.675, 14.184], [2.93, 5.781, 22.535], [9.935, 9.653, 21.078], [8.181, 1.816, 22.173], [5.131, 7.34, 17.191], [8.181, 7.065, 22.171], [1.355, 0.41, 18.303], [3.078, 1.777, 18.587], [9.934, 4.632, 19.033], [4.682, 1.818, 22.167], [4.681, 3.284, 20.778], [4.711, 0.569, 18.493], [6.48, 9.952, 18.955], [9.932, 8.218, 22.605], [4.401, 4.284, 17.019], [9.652, 8.654, 17.125], [6.43, 8.22, 22.592], [4.508, 5.83, 18.348], [4.682, 7.07, 22.162], [5.568, 2.355, 15.364], [6.43, 2.97, 22.602], [0.693, 2.114, 17.415], [1.178, 3.281, 20.778], [9.93, 5.776, 22.541], [8.188, 8.53, 20.78], [7.982, 0.755, 18.371], [9.928, 4.4, 21.071], [9.929, 2.968, 22.598], [6.484, 4.867, 18.692], [2.77, 6.925, 18.152], [6.483, 6.07, 13.882], [2.929, 4.401, 21.071], [8.105, 9.987, 16.795], [2.936, 8.22, 22.592], [6.493, 8.737, 16.402], [9.936, 0.528, 22.55], [8.38, 5.849, 18.425], [2.823, 4.561, 18.982], [2.93, 2.969, 22.598], [2.935, 9.652, 21.067], [8.188, 0.554, 20.593], [4.684, 5.805, 20.585], [1.056, 9.114, 17.393], [1.181, 1.816, 22.17], [2.937, 0.528, 22.534], [6.268, 4.891, 15.476], [4.906, 9.956, 16.826], [6.178, 1.989, 18.3], [4.326, 4.076, 14.861], [6.432, 4.401, 21.072], [8.179, 3.277, 20.778], [1.179, 7.067, 22.169], [9.814, 10.254, 18.782], [10.156, 8.169, 15.247], [8.18, 5.804, 20.589], [1.108, 5.834, 18.513], [1.093, 4.718, 16.863], [3.065, 9.76, 18.919], [1.178, 0.558, 20.589], [8.444, 4.704, 16.808], [6.439, 9.653, 21.067], [6.718, 3.515, 16.948], [5.552, 4.171, 13.134], [6.929, 7.859, 14.645], [1.684, 2.612, 12.365], [8.78, 9.775, 12.204], [2.802, 4.423, 13.287], [10.076, 7.122, 18.4], [2.44, 0.384, 16.386], [6.844, 9.337, 12.762], [3.126, 8.625, 16.837], [10.034, 3.38, 15.941]]}, "structure_after_r2SCAN": {"cell_angstrom": [10.5, 10.5, 28.0], "elements": "O O Si O O O O Si O O O Si O O O Si O Si Si O O O O O O O Si O Si Si O O O Si O O Si O Si O Si O O O O Si O O Si O Si O O O O Si O O Si O O Si Si O O Si Si O Si Si O O O O Hf O O O O O O O O O Hf Hf O Hf Hf O O Hf O Hf O O O Hf O Hf Hf O O O O O O Hf Hf O O O Hf Hf O O Hf O Hf O O Hf O O O Hf O O O O Hf Hf O Hf O O O Hf O O O O Hf Hf O O Dy O O O O Dy Dy Dy", "tags": "1000100110000110010010110010011010101111100110011111001110000100111100112212111222122212111221121121212122212211121212112222122111122211211121211111111111", "positions_angstrom": [[4.185, 8.626, 10.423], [10.329, 9.98, 5.62], [3.38, 1.358, 6.323], [6.757, 5.049, 8.517], [0.412, 9.323, 10.276], [6.169, 8.656, 5.82], [4.841, 9.188, 8.002], [2.934, 6.074, 13.297], [2.869, 2.899, 15.133], [3.032, 5.545, 5.395], [8.821, 7.913, 5.696], [7.364, 7.682, 6.363], [7.902, 3.769, 6.548], [8.757, 7.811, 10.483], [0.285, 2.362, 10.783], [0.332, 0.782, 6.438], [10.494, 8.426, 7.728], [4.035, 2.096, 9.411], [10.331, 9.633, 8.817], [9.469, 2.91, 8.544], [5.895, 1.58, 12.559], [4.723, 3.605, 9.144], [5.062, 5.957, 10.236], [5.001, 0.738, 9.772], [10.488, 4.592, 6.84], [1.016, 7.548, 5.429], [10.214, 3.52, 9.876], [3.54, 8.05, 6.057], [9.413, 3.357, 6.983], [4.545, 7.201, 11.132], [3.172, 6.852, 11.912], [0.295, 0.471, 8.042], [9.347, 4.452, 10.921], [10.304, 8.426, 6.098], [5.767, 7.411, 12.194], [1.853, 0.997, 6.002], [9.866, 8.721, 11.386], [6.562, 9.186, 10.091], [2.343, 0.334, 14.51], [3.829, 0.634, 13.835], [9.098, 4.254, 12.514], [9.912, 2.078, 6.116], [6.963, 6.157, 6.06], [6.647, 3.644, 10.726], [0.849, 4.588, 9.307], [3.625, 4.202, 6.161], [1.872, 6.428, 7.56], [4.27, 6.171, 14.264], [7.879, 8.583, 9.322], [3.107, 2.244, 10.682], [5.8, 4.599, 9.716], [8.037, 3.011, 12.81], [3.558, 1.579, 7.93], [3.666, 2.724, 5.471], [10.368, 3.876, 13.444], [5.068, 9.657, 9.515], [6.305, 10.302, 14.375], [4.324, 0.111, 5.856], [2.386, 6.914, 6.076], [5.187, 4.408, 6.528], [7.48, 7.823, 7.963], [0.867, 8.061, 13.936], [4.714, 9.126, 6.401], [2.556, 3.998, 7.384], [0.328, 7.944, 12.422], [6.536, 3.061, 12.221], [5.38, 1.072, 14.07], [1.192, 1.153, 13.807], [6.7, 4.818, 6.905], [1.29, 4.928, 7.796], [8.276, 5.578, 13.011], [8.727, 9.892, 8.956], [6.506, 5.765, 22.177], [1.256, 8.519, 20.416], [2.518, 3.178, 17.026], [1.248, 5.791, 20.225], [2.073, 9.173, 14.263], [8.379, 2.19, 16.63], [7.899, 7.547, 17.17], [4.76, 8.521, 20.405], [4.759, 0.546, 20.22], [6.507, 0.515, 22.172], [1.717, 6.689, 14.171], [3.004, 5.766, 22.171], [10.009, 9.639, 20.714], [8.255, 1.802, 21.809], [5.206, 7.331, 16.9], [8.255, 7.051, 21.807], [1.427, 0.373, 17.975], [3.136, 1.761, 18.282], [10.01, 4.601, 18.678], [4.756, 1.804, 21.803], [4.755, 3.27, 20.414], [4.76, 0.564, 18.14], [6.541, 9.918, 18.58], [10.006, 8.204, 22.241], [4.426, 4.261, 16.714], [9.707, 8.66, 16.852], [6.504, 8.206, 22.228], [4.57, 5.812, 18.007], [4.756, 7.056, 21.798], [5.596, 2.33, 15.09], [6.504, 2.956, 22.238], [0.752, 2.067, 17.108], [1.252, 3.267, 20.414], [10.003, 5.762, 22.177], [8.262, 8.516, 20.416], [8.046, 0.746, 18.032], [10.001, 4.386, 20.707], [10.003, 2.954, 22.234], [6.552, 4.838, 18.36], [2.836, 6.888, 17.786], [6.532, 6.1, 13.696], [3.003, 4.387, 20.707], [8.18, 10.003, 16.46], [3.01, 8.206, 22.228], [6.553, 8.757, 16.161], [10.01, 0.514, 22.186], [8.452, 5.829, 18.073], [2.878, 4.537, 18.643], [3.004, 2.955, 22.234], [3.009, 9.638, 20.703], [8.262, 0.54, 20.229], [4.757, 5.791, 20.221], [1.126, 9.079, 17.076], [1.254, 1.802, 21.806], [3.011, 0.514, 22.17], [6.313, 4.872, 15.239], [4.939, 9.946, 16.491], [6.246, 1.962, 17.979], [4.372, 4.066, 14.601], [6.506, 4.387, 20.708], [8.253, 3.263, 20.414], [1.253, 7.053, 21.805], [9.878, 10.221, 18.458], [10.164, 8.173, 14.99], [8.254, 5.79, 20.225], [1.18, 5.81, 18.151], [1.157, 4.664, 16.529], [3.148, 9.723, 18.57], [1.252, 0.544, 20.225], [8.519, 4.688, 16.47], [6.513, 9.639, 20.703], [6.793, 3.487, 16.641], [5.6, 4.197, 12.915], [7.03, 7.874, 14.428], [1.697, 2.649, 12.297], [8.943, 9.73, 12.206], [2.842, 4.483, 13.104], [10.151, 7.085, 18.053], [2.533, 0.355, 16.115], [6.956, 9.302, 12.577], [3.185, 8.59, 16.48], [10.095, 3.333, 15.642]]}, "notes_on_the_results": {"known_limit": "Where our DFT code holds a lanthanide's 4f shell in the core, it uses pslibrary's PAW files with an added f projector. That projector was set by agreement with VASP, so a repeat in VASP isn't wholly independent. "}, "run_times": ["melt and quench of 2 cells with the learned potential PET-MAD, 64 runs (154 atoms): 2,453 to 8,651 s each on 4 vCPUs (AMD EPYC, Intel Xeon).", "r²SCAN relaxation in our DFT code, 128 runs (154 atoms): 119 to 1,497 s each on 16 vCPUs (AMD EPYC, Intel Xeon).", "HSE06 single point in our DFT code, 4 runs (154 atoms): 420 to 805 s each on 16 vCPUs (AMD EPYC, Intel Xeon)."]}